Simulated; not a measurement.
{"formula": "Li2SrHfCl8", "space_group": "P-1", "property": "refractive index and optical absorption", "method": {"name": "r²SCAN+rVV10 by independent particles, moved to HSE06's gap, without excitons, local fields, phonons or spin–orbit coupling", "program": "dft", "known_error": "In our tests on 54 crystals with direct gaps over 1.2 eV, it missed the refractive index measured below the gap by 3% on average, while Abbe numbers were about a quarter too high, and absorption near the edge was often only half the measured."}, "notes": ["The onsets rest on HSE06's gap, which is too narrow in such halides, and leave out excitons, which lower a real edge and so take back part of that error. In our tests on five, that gap lay from 1.5 eV under the measured edge of absorption to 0.3 above it.", "The remaining notes are on the crystal's structure and ground state.", "The gap of a halide in r²SCAN+rVV10 is typically 25 to 35% too narrow, by our tests."], "values": {"refractive_index_at_long_wavelengths": 1.73, "electronic_permittivity": 2.99, "refractive_index_at_589_nm": 1.76, "refractive_index_at_589_nm_by_polarisation": {"at 47° from b": 1.73, "at 26° from c": 1.76, "at 34° from a": 1.78}, "birefringence_at_long_wavelengths": 0.04, "birefringence_at_589_nm": 0.045, "abbe_number": 35, "onset_of_direct_absorption_at_1_per_μm_eV": 5.24, "onset_above_band_gap_eV": 0.28, "onset_of_direct_absorption_at_10_per_μm_eV": 5.61, "direct_absorption_at_589_nm_per_μm": 0, "efficiency_of_an_ideal_solar_cell_0.5_μm_thick_by_direct_absorption_percent": 0.0}, "structure": {"cell": {"a": 6.265, "b": 6.482, "c": 8.243, "alpha": 69.81, "beta": 89.68, "gamma": 80.14}, "sites": [["Li", "2i", 0.4675, 0.347, 0.1855], ["Sr", "1a", 0, 0, 0], ["Hf", "1b", 0, 0, 0.5], ["Cl", "2i", 0.1306, 0.2206, 0.6529], ["Cl", "2i", 0.0973, 0.2607, 0.2172], ["Cl", "2i", 0.3558, 0.7666, 0.5371], ["Cl", "2i", 0.4194, 0.733, 0.0598]], "relaxed_in": "r²SCAN+rVV10", "starting_structure": "a calculated one from the Alexandria database"}, "ground_state": {"method": "r²SCAN+rVV10", "program": "dft", "energy_above_hull_meV_per_atom": 65, "magnetic_order": "none"}, "notes_on_the_results": {"notes": ["Every transition is moved up by 0.95 eV, which makes the least direct gap 5.14 eV, as in HSE06. The band gap in HSE06 is 4.95 eV, and without phonons nothing is absorbed between the two.", "The transition across r²SCAN+rVV10's least direct gap, at Γ, is weak: its Kane energy 2|p|²/m is 0.04 eV, as a mean over polarisations. The first transition at that point whose mean Kane energy is 1 eV or more lies 1.13 eV higher.", "Some polarisation reaches 1 per μm at 5.19 eV, and at 5.40 eV all of them do, a spread of 0.21 eV. The first polarisation lies at 43° from b and the last at 48° from a, 80° apart.", "Up to 12 eV, the mean ε₂, smoothed by 0.1 eV, has peaks of 3.0 at 6.1 eV and 4.6 at 10.4 eV."]}, "run_times": {"this_property": ["HSE06 single point with band energies (12 atoms, 18 k-points, bands at 7 k-points): 20 s on 16 vCPUs (Intel Xeon).", "r²SCAN+rVV10 single point with independent-particle optics (12 atoms, 72 k-points, 36-point k-mesh for the optics, 116 bands, k·p interpolation between the k-points): 29 s on 16 vCPUs (Intel Xeon).", "r²SCAN+rVV10 single point with independent-particle optics (12 atoms, 72 k-points, 1 k-point for the optics, 39 empty bands): 25 s on 16 vCPUs (Intel Xeon).", "Together these used 20 vCPU-minutes."]}}